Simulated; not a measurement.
{"formula": "Sc4Rh5Al", "space_group": "P4/mmm", "property": "relaxed structure and formation energy", "method": {"name": "r²SCAN", "program": "dft", "known_error": "On alloys and other crystals with few anions or none in our tests, it missed measured formation enthalpies by 0.05 eV per atom and volumes by 1.5% on average. Its competing phases and elements may have used any of our builds. Put on one zero, their energies agreed within 0.13 meV per atom in nine of ten, but about one magnetic run in fifty ended in another state."}, "notes": ["A learned potential took the relaxation's first steps, and DFT finished it. No distortion of lower symmetry was looked for, except any that an order of spins or orbitals brings, so the crystal may be unstable against one.", "The hull is built from a list of measured and predicted phases of these elements, in the same method. Most of those were relaxed by a learned potential and then loosely by DFT, which in a few left the potential's cell as it was.", "In our tests the cohesive energies of 22 transition metals missed by 0.4 eV per atom on average, and a compound carries its elements' errors in proportion.", "The states at the Fermi level are averaged over about 0.1 eV.", "A label such as Sc1 counts that element's sites, in the structure's order.", "The formation energy is relative to hcp Sc (ferromagnetic in r²SCAN, unlike the real metal; the moments lower that metal by about 40 meV per Sc atom), fcc Rh and fcc Al.", "Our list of phases has no other structure of this formula, so none was compared."], "values": {"formation_energy_eV_per_atom": -1.076, "energy_above_hull_meV_per_atom": 33, "cohesive_energy_eV_per_atom": 5.77, "band_gap_eV": 0.0, "states_at_fermi_level_per_eV_per_atom": 0.23, "unenhanced_sommerfeld_coefficient_mJ_per_K2_per_mol_of_atoms": 0.55, "density_g_per_cm3": 7.55, "volume_Å3_per_atom": 15.86, "magnetic_order": "none", "dimensions_of_bonding": 3, "is_polar": false, "nearest_neighbours_Å": {"Rh–Al": 2.65, "Sc–Rh": 2.76}, "neighbours": {"Sc1": "8 Rh (4 at 2.76 and 4 at 2.77 Å) and 6 Sc (4 at 3.17, 1 at 3.23 and 1 at 3.24 Å)", "Sc2": "8 Rh (4 at 2.76 and 4 at 2.77 Å), 1 Al at 3.04 Å and 5 Sc (4 at 3.17 and 1 at 3.23 Å)", "Rh1": "8 Sc at 2.77 Å and 6 Rh (4 at 3.17 and 2 at 3.23 Å)", "Rh2": "8 Sc (4 at 2.76 and 4 at 2.77 Å) and 6 Rh (4 at 3.17, 1 at 3.23 and 1 at 3.24 Å)", "Rh3": "4 Al at 2.65 Å, 4 Sc at 2.76 Å and 6 Rh (1 at 2.84, 4 at 3.17 and 1 at 3.24 Å)", "Al": "8 Rh at 2.65 Å and 2 Sc at 3.04 Å"}, "shortest_distances_of_other_pairs_Å": {"Al–Al": 3.17}, "lowest_mixture_of_other_formulas": [{"formula": "ScRh", "space_group": "Pm-3m", "share_of_atoms": 0.6, "formation_energy_eV_per_atom": -1.075, "structure_is_from": "the Materials Project"}, {"formula": "ScRh2Al", "space_group": "Fm-3m", "share_of_atoms": 0.4, "formation_energy_eV_per_atom": -1.161, "structure_is_from": "the Materials Project"}], "energy_above_that_mixture_meV_per_atom": 33}, "structure": {"cell": {"a": 3.17, "c": 15.779}, "sites": [["Sc", "2g", 0, 0, 0.1027], ["Sc", "2g", 0, 0, 0.3076], ["Rh", "1c", 0.5, 0.5, 0], ["Rh", "2h", 0.5, 0.5, 0.2046], ["Rh", "2h", 0.5, 0.5, 0.4099], ["Al", "1b", 0, 0, 0.5]], "relaxed_in": "r²SCAN", "before_relaxation": {"source": "a calculated one from the Alexandria database", "space_group": "P4/mmm", "cell": {"a": 3.194, "c": 15.839}, "sites": [["Sc", "2g", 0, 0, 0.103], ["Sc", "2g", 0, 0, 0.3081], ["Rh", "1c", 0.5, 0.5, 0], ["Rh", "2h", 0.5, 0.5, 0.2048], ["Rh", "2h", 0.5, 0.5, 0.4101], ["Al", "1b", 0, 0, 0.5]]}}, "notes_on_the_results": {"notes": ["No lower state came from starting with parallel or opposed spins.", "It has no gap, as the valence and conduction bands overlap, by at least 0.27 eV."]}, "run_times": {"relaxation_and_ground_state": ["The learned potential PET-MAD, first guess at the structure, which DFT may not use (10 atoms): 11 s on 4 vCPUs (AMD EPYC).", "r²SCAN single point, 7 runs (10 atoms): from 10 s (256 k-points, light settings) to 23 s (256 k-points, spin-polarised, light settings) on 4 vCPUs (AMD EPYC), summing to 1.9 min.", "r²SCAN single point, 4 runs (20 atoms, 128 k-points, spin-polarised, light settings): 10 to 18 s each on 16 vCPUs (AMD EPYC), summing to 52 s.", "r²SCAN relaxation (10 atoms, 128 k-points, 5 steps): 16 s on 4 vCPUs (AMD EPYC).", "r²SCAN relaxation (10 atoms, 288 k-points, 4 steps): 9 s on 16 vCPUs (AMD EPYC).", "r²SCAN single point with band energies, 2 runs (10 atoms, 288 k-points): 9 s (bands at 162 k-points) and 14 s (bands at 472 k-points) on 16 vCPUs (AMD EPYC).", "r²SCAN single point with band energies, 2 runs (10 atoms, 288 k-points): 13 s (bands at 10 k-points) and 20 s (bands at 67 k-points) on 4 vCPUs (AMD EPYC).", "Together these used 34 vCPU-minutes."]}}